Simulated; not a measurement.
{"formula": "BaGd2Sc2O7", "space_group": "P4_2/mnm", "property": "Bader charges", "method": {"name": "r²SCAN, with Bader's analysis of the density", "program": "our DFT code", "known_error": "In our tests on over 100 crystals, our DFT code's and VASP's mean charges of an element differed by 0.01 e in the median, and by about 0.3 e at most, in perchlorates, where our DFT code's match a calculation with all the electrons."}, "notes": ["A Bader charge is not an oxidation state: in a salt it's usually smaller, and in an alloy it also counts how the atoms share the space.", "Our own script averages the atoms' charges, and gives any maximum of the density on a bond between two like atoms of a non-metal or metalloid to those atoms.", "The remaining notes are on the crystal's structure and ground state.", "The gap in r²SCAN is typically 20 to 30% too narrow, by our tests.", "r²SCAN can choose the wrong magnetic order, or give one to a crystal that really has none."], "caution": "The crystal's structure or ground state is in some doubt; see the notes after the results.", "structure": {"cell": {"a": 5.78, "c": 19.909}, "sites": [["Ba", "4f", 0.2387, 0.2387, 0], ["Gd", "8j", 0.2195, 0.2195, 0.1854], ["Sc", "8j", 0.2406, 0.2406, 0.3958], ["O", "4e", 0, 0, 0.0951], ["O", "4e", 0, 0, 0.3667], ["O", "4g", 0.2859, 0.7141, 0], ["O", "8h", 0, 0.5, 0.1171], ["O", "8j", 0.3207, 0.3207, 0.2876]], "relaxed_in": "r²SCAN", "starting_structure": "a calculated one from the Materials Project"}, "values": {"mean_charges_e": {"Ba": 1.54, "Gd": 2.13, "Sc": 2.06, "O": -1.42}, "mean_basin_volumes_Å3": {"Ba": 22.6, "Gd": 14.9, "Sc": 8.1, "O": 14.0}}, "ground_state": {"method": "r²SCAN", "program": "our DFT code", "energy_above_hull_meV_per_atom": 0, "magnetic_order": "antiferromagnetic", "kind_of_order_is_decided_in_this_method": false}, "notes_on_the_results": {"notes": ["The remaining notes are on the crystal's structure and ground state.", "The magnetic order is undecided, since the lowest states are too close to rank with confidence.", "The gap depends on the order: in r²SCAN and on the same k-points, another state, with a net moment of 3.5 μB per formula unit, has a gap that is 0.07 eV narrower."]}, "run_times": {"this_property": ["Our DFT code, r²SCAN single point with Bader charges (48 atoms, 64 k-points, spin-polarised): 2.6 min on 16 vCPUs (AMD EPYC)."]}}